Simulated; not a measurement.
{"formula": "KSbClF3", "space_group": "Pbca", "property": "effective masses", "method": {"name": "r²SCAN without spin–orbit coupling or phonons, as the bare bands' conductivity masses, averaged over each edge's carriers at 300 K", "program": "The DFT code and BoltzTraP2 26.3.1"}, "notes": ["A carrier's mass is the harmonic mean over directions.", "The distance to the next band is the least at one k-point, among the states within 0.1 eV of the edge.", "Spin–orbit coupling on its heavy atoms can change the masses markedly.", "Spin–orbit coupling splits a degenerate valence top, and can make the holes' density-of-states mass lighter.", "Values are capped at 50 mₑ. A heavier mass is only rough, and the interpolation's noise can make it far too light.", "Coordinates of k are in the reciprocal axes of the conventional cell.", "The remaining notes are on the crystal's structure and ground state.", "The gap of a halide in r²SCAN is typically 25 to 35% too narrow, by our tests.", "With spin–orbit coupling a gap in r²SCAN is usually too narrow, so it needn't be nearer the real one than the gap without."], "caution": "Some of these results are doubtful; see the notes after them.", "values": {"electron_mass_mₑ": 4.0, "electron_masses_by_direction_mₑ": {"along b": 3.1, "along a": 4.3, "along c": 5.2}, "electron_density_of_states_mass_mₑ": 9.2, "effective_density_of_conduction_states_at_300_K_per_cm3": 7e+20, "conduction_bottom_at": "near k = (0.33, 0.27, 0)", "distance_to_the_next_conduction_band_eV": 0.0, "hole_mass_mₑ": 12, "hole_masses_by_direction_mₑ": {"along a": 8.0, "along b": 8.9, "along c": "over 50"}, "hole_density_of_states_mass_mₑ": 16, "effective_density_of_valence_states_at_300_K_per_cm3": 1.5e+21, "valence_top_at": "zone-boundary point k = (0.5, 0, 0)", "distance_to_the_next_valence_band_eV": 0.0}, "structure": {"cell": {"a": 7.997, "b": 8.076, "c": 14.715}, "sites": [["K", "8c", 0.1814, 0.1964, 0.059], ["Sb", "8c", 0.1287, 0.0036, 0.3246], ["Cl", "8c", 0.0165, 0.1304, 0.8554], ["F", "8c", 0.1096, 0.7332, 0.8535], ["F", "8c", 0.1131, 0.4972, 0.1505], ["F", "8c", 0.1629, 0.0342, 0.4553]], "relaxed_in": "r²SCAN", "starting_structure": "a calculated one from the Materials Project"}, "ground_state": {"method": "r²SCAN", "program": "dft", "energy_above_hull_meV_per_atom": 0, "magnetic_order": "none"}, "notes_on_the_results": {"notes": ["Holes, whose edge lies at the zone-boundary point k = (0.5, 0, 0): 7.96 mₑ along a, 8.93 along b and 85 along c, with a harmonic mean of 12.0. Their density-of-states mass, with all bands and valleys, is 15.6 mₑ. Two bands meet at the edge, to within 5 meV.", "The remaining notes are on the crystal's structure and ground state.", "The ground state's band edges weren't searched for again with spin–orbit coupling, so its gap with that may be too wide."], "on_the_method": {"known_error": "We have no test on bands as narrow as its electrons' and holes', whose masses depend strongly on the functional, and whose real carriers often hop as small polarons."}}, "run_times": {"this_property": ["r²SCAN single point with band energies, 7 runs (48 atoms, 18 k-points): from 14 s (bands at 2 k-points) to 3.4 min (bands at 320 k-points) on 16 vCPUs (AMD EPYC), summing to 11 min.", "BoltzTraP2, band interpolation and Boltzmann transport (48 atoms, 22 bands, 428 irreducible k-points): 13 s on 4 vCPUs (AMD EPYC).", "Together these used 2.9 vCPU-hours."]}}